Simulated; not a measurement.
{"formula": "Sc10Sn3As3", "space_group": "P-62m", "property": "altermagnetism and spin splitting", "method": {"name": "r²SCAN", "program": "dft", "known_error": "Its classing of a given order agreed with a second analysis for all 137 antiferromagnets in our tests, and r²SCAN overstated the largest splitting by 40% in the one metal that we set against photoemission (Yang et al., arXiv:2405.12575)."}, "caution": "The crystal's structure or ground state is in some doubt; see the notes after the results.", "structure": {"cell": {"a": 8.185, "c": 5.909}, "sites": [["Sc", "3f", 0.2403, 0, 0], ["Sc", "3g", 0.7564, 0, 0.5], ["Sc", "4h", "1/3", "2/3", 0.2596], ["Sn", "3f", 0.6064, 0, 0], ["As", "3g", 0.3838, 0, 0.5]], "relaxed_in": "r²SCAN", "starting_structure": "a guess, made by putting other elements into a known structure and scaling its cell"}, "values": {"is_altermagnet": true, "largest_spin_moment_within_a_sphere_μB": 0.17, "wave_type": "i", "mean_splitting_in_the_top_1_eV_of_filled_states_eV": 0.002, "mean_splitting_in_the_bottom_1_eV_of_empty_states_eV": 0.006, "largest_splitting_in_those_filled_states_eV": 0.029, "largest_spin_polarisation_of_a_current_percent": 0, "is_clearly_below_other_sorts_of_order": false, "best_other_order_less_best_altermagnet_meV_per_magnetic_atom": 1.5}, "ground_state": {"method": "r²SCAN", "program": "dft", "energy_above_hull_meV_per_atom": 48, "magnetic_order": "antiferromagnetic"}, "notes_on_the_results": {"notes": ["In the calculated order, spins are parallel out to 3.07 Å, and opposed in all of the Sc3–Sc3 pairs at 4.73 Å and in all at 5.51 Å. An element's sites are numbered as they come in the structure. The real crystal's pattern can be another.", "It is an altermagnet, of i-wave type. No translation or inversion takes one spin's atoms to the other's, but a twofold rotation does. So the two spins' bands are split, with a sign that changes across six surfaces through Γ. Of the orders that were searched, the best that isn't an altermagnet lies within 4 meV per magnetic atom of it, which is too close to rank. That compares the best order of each sort on the structure and k-points of the search's rougher runs, and so leaves out what each gains by relaxing. An order that alternates from cell to cell is no altermagnet. For each of the 3 distinct ways to double the cell, the one that is most like this order was also run, with no atom moved from this order's own relaxed structure. The lowest of those, which alternates across the (100) planes, lies within 4 meV per magnetic atom of it, which is too close to rank. Of the others, 2 couldn't be compared, since they turned into an altermagnet as the electrons converged. The energy that is given for the best other order counts the lowest of the doubled cells too.", "The splittings leave out spin–orbit coupling, and are between each band and the same band of the other spin at its k-point. A mean splitting is over a mesh of 251 k-points that is skewed to keep off the planes where symmetry allows no splitting. The largest splitting found in the top 1 eV of the filled states is 0.029 eV, between −0.08 and −0.05 eV from the Fermi level, at a point near k = (0.36, 0.08, 0). Bands are paired in order of energy, which understates a splitting where they cross. By its symmetry, a current is unpolarised in every direction. Here k is in the reciprocal axes of the conventional cell.", "The remaining notes are on the crystal's structure and ground state.", "Only some starts reach its moments, and DFT often gives such a metal moments that the real one lacks, so this one's may not be real."]}, "run_times": {"this_property": ["r²SCAN single point with band energies (16 atoms, 324 k-points, bands at 125 k-points, spin-polarised): 69 s on 16 vCPUs (AMD EPYC).", "r²SCAN single point, 4 runs (spin-polarised): from 28 s (16 atoms, 288 k-points) to 3.5 min (32 atoms, 144 k-points) on 16 vCPUs, summing to 7.6 min.", "Together these used 2.3 vCPU-hours."]}}